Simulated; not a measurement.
{"formula": "FeNiAs", "space_group": "P4/nmm", "property": "Bader charges", "method": {"name": "r²SCAN, with Bader's analysis of the density", "program": "our DFT code", "known_error": "In our tests on over 100 crystals, our DFT code's and VASP's mean charges of an element differed by 0.01 e in the median, and by about 0.3 e at most, in perchlorates, where our DFT code's match a calculation with all the electrons."}, "notes": ["A Bader charge is not an oxidation state: in a salt it's usually smaller, and in an alloy it also counts how the atoms share the space.", "Our own script averages the atoms' charges, and gives any maximum of the density on a bond between two like atoms of a non-metal or metalloid to those atoms.", "Electrons between the atoms, as in an electride, count as an atom's unless the density has a maximum there.", "The remaining notes are on the crystal's structure and ground state.", "r²SCAN puts the magnetic metals Cr, Fe and Co too low in energy beside many of their compounds, so one that has been made can seem unstable, most of all where that element is among its competing phases.", "In square sheets of Fe in tetrahedra, r²SCAN gives moments that are too large, and often a gap. Real crystals with such sheets are mostly metals, with smaller moments or, as in FeSe and LiFeAs, no magnetic order.", "r²SCAN can give a metal moments that are too large, or that the real one lacks, and can choose the wrong order."], "values": {"mean_charges_e": {"Fe": 0.42, "Ni": 0.05, "As": -0.47}, "mean_basin_volumes_Å3": {"Fe": 10.3, "Ni": 11.5, "As": 16.9}}, "structure": {"origin_choice": 2, "cell": {"a": 3.564, "c": 6.094}, "sites": [["Fe", "2a", 0.75, 0.25, 0], ["Ni", "2c", 0.25, 0.25, 0.3098], ["As", "2c", 0.25, 0.25, 0.7001]], "relaxed_in": "r²SCAN", "starting_structure": "a calculated one from the Alexandria database"}, "ground_state": {"method": "r²SCAN", "program": "our DFT code", "energy_above_hull_meV_per_atom": 77, "magnetic_order": "ferromagnetic"}, "run_times": {"this_property": ["Our DFT code, r²SCAN single point with Bader charges (6 atoms, 1,152 k-points, spin-polarised): 35 s on 4 vCPUs (AMD EPYC)."]}}